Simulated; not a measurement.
{"formula": "La7Mo7O30", "space_group": "R-3", "property": "electric field gradients and quadrupole couplings", "method": {"name": "r²SCAN+U (U = 2.7 eV on Mo)", "program": "dft", "known_error": "In our tests on 74 crystals, none a known magnet or with a U, 83 quadrupole couplings lay typically 10% from the measured ones, but small ones can be far off, and in four salts with nearly degenerate d orbitals Fe's Mössbauer splittings were mostly 1.6 to 3 times too large."}, "notes": ["The gradients are for atoms at rest. Vzz is the tensor's principal value of largest size. A coupling is the size of eQVzz/h, for the isotope's tabulated quadrupole moment Q (Stone, IAEA, INDC(NDS)-0833, 2021). A site's number counts its element's sites in the structure's order.", "The gradients are those of the magnetic state, whose order, uneven filling of the orbitals or slight distortion can give a site a gradient or an asymmetry that the structure's symmetry forbids. Where it makes a site's atoms differ, the largest is given. An NQR line leaves out the hyperfine field of that order, which would split it.", "The remaining notes are on the crystal's structure and ground state.", "The gap in r²SCAN+U may be too narrow, but a U on Mo or W can also open a gap in a crystal that is really a metal.", "r²SCAN+U can choose the wrong magnetic order, or give one to a crystal that really has none."], "caution": "Some of these results are doubtful; see the notes after them.", "structure": {"cell": {"a": 17.083, "c": 6.872}, "sites": [["La", "3a", 0, 0, 0], ["La", "18f", 0.0136, 0.2168, 0.3296], ["Mo", "3b", 0, 0, 0.5], ["Mo", "18f", 0.0088, 0.1964, 0.8291], ["O", "18f", 0.0373, 0.9279, 0.3048], ["O", "18f", 0.0421, 0.4224, 0.6622], ["O", "18f", 0.0522, 0.5936, 0.9738], ["O", "18f", 0.0558, 0.8832, 0.9595], ["O", "18f", 0.0951, 0.2391, 0.6396]], "relaxed_in": "r²SCAN+U (U = 2.7 eV on Mo)", "starting_structure": "a calculated one from the Materials Project"}, "values": {"sites": {"La1": {"Vzz_1e21_V_per_m2": 2.16, "asymmetry": 0.0, "Vzz_axis": "along c", "isotope": "139La", "quadrupole_coupling_size_MHz": 10.8, "highest_NQR_line_MHz": 2.31}, "La2": {"Vzz_1e21_V_per_m2": 10.7, "asymmetry": 0.73, "Vzz_axis": "at 54° to its shortest bond (to O)", "isotope": "139La", "quadrupole_coupling_size_MHz": 53.3, "highest_NQR_line_MHz": 10.8}, "Mo1": {"Vzz_1e21_V_per_m2": -2.85, "asymmetry": 0.0, "isotope": "95Mo", "quadrupole_coupling_size_MHz": 1.52, "highest_NQR_line_MHz": 0.455}, "Mo2": {"Vzz_1e21_V_per_m2": 12.9, "asymmetry": 0.99, "isotope": "95Mo", "quadrupole_coupling_size_MHz": 6.86, "highest_NQR_line_MHz": 1.82}, "O1": {"Vzz_1e21_V_per_m2": 4.47, "asymmetry": 0.94, "isotope": "17O", "quadrupole_coupling_size_MHz": 2.77, "highest_NQR_line_MHz": 0.739}, "O2": {"Vzz_1e21_V_per_m2": 1.51, "asymmetry": 0.55, "isotope": "17O", "quadrupole_coupling_size_MHz": 0.933, "highest_NQR_line_MHz": 0.266}, "O3": {"Vzz_1e21_V_per_m2": -1.38, "asymmetry": 0.7, "isotope": "17O", "quadrupole_coupling_size_MHz": 0.856, "highest_NQR_line_MHz": 0.238}, "O4": {"Vzz_1e21_V_per_m2": 5.13, "asymmetry": 0.35, "isotope": "17O", "quadrupole_coupling_size_MHz": 3.18, "highest_NQR_line_MHz": 0.931}, "O5": {"Vzz_1e21_V_per_m2": 2.57, "asymmetry": 0.69, "isotope": "17O", "quadrupole_coupling_size_MHz": 1.59, "highest_NQR_line_MHz": 0.443}}}, "ground_state": {"method": "r²SCAN+U", "program": "dft", "energy_above_hull_meV_per_atom": 1, "magnetic_order": "ferromagnetic", "kind_of_order_is_decided_in_this_method": false}, "notes_on_the_results": {"notes": ["Where the asymmetry is near 1, Vzz's sign and axis say little.", "The remaining notes are on the crystal's structure and ground state.", "The magnetic order is undecided, since the lowest states are too close to rank with confidence.", "The gap depends on the order: in r²SCAN+U and on the same k-points, another state, with opposed spins and no net moment, has a gap that is 0.07 eV wider."]}, "run_times": {"this_property": ["r²SCAN+U single point with electric field gradients (44 atoms, 128 k-points, spin-polarised): 67 s on 16 vCPUs (AMD EPYC)."]}}